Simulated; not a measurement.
{"formula": "Y2CrRuO7", "space_group": "Imma", "property": "relaxed structure and formation energy", "method": {"name": "r²SCAN+U (U = 1 eV on Cr)", "program": "dft", "known_error": "On oxides and halides with a U in our tests, it missed measured formation enthalpies by 0.03 eV per atom and volumes by 1% on average. Its competing phases and elements may have used one too. Put on one zero, their energies agreed within 0.13 meV per atom in nine of ten, but about one magnetic run in fifty ended in another state."}, "notes": ["A learned potential took the relaxation's first steps, and DFT finished it. No distortion of lower symmetry was looked for, except any that an order of spins or orbitals brings, so the crystal may be unstable against one.", "The hull is built from a list of measured and predicted phases of these elements, in the same method. Most of those were relaxed by a learned potential and then loosely by DFT, which in a few left the potential's cell as it was.", "The energies of the metals with a U, and of O₂, F₂ and Cl₂, each have a shift that is fitted to measured formation enthalpies.", "The states at the Fermi level are averaged over about 0.1 eV.", "A label such as Y1 counts that element's sites, in the structure's order.", "Our list of phases has no other structure of this formula, so none was compared.", "The calculation leaves out spin–orbit coupling, which is strong on Ru, and can change or remove the moments, and with them the order and any gap.", "r²SCAN+U can choose the wrong magnetic order, or give one to a crystal that really has none."], "caution": "Some of these results are doubtful; see the notes after them.", "values": {"formation_energy_eV_per_atom": -2.782, "energy_above_hull_meV_per_atom": 0, "band_gap_eV": 0.0, "states_at_fermi_level_per_eV_per_atom": 0.16, "unenhanced_sommerfeld_coefficient_mJ_per_K2_per_mol_of_atoms": 0.39, "density_g_per_cm3": 5.73, "volume_Å3_per_atom": 11.67, "magnetic_order": "ferrimagnetic", "kind_of_order_is_decided_in_this_method": true, "net_moment_μB_per_formula_unit": 0.0, "dimensions_of_bonding": 3, "is_polar": false, "nearest_neighbours_Å": {"Ru–O": 1.94, "Cr–O": 1.98, "Y–O": 2.17}, "neighbours": {"Y1": "8 O (2 at 2.20, 2 at 2.44 and 4 at 2.48 Å)", "Y2": "8 O (2 at 2.17 and 6 at 2.46 Å, the nearest two 180° apart)", "Cr": "6 O at 1.98 Å [CrO₆ octahedron, angles 82 to 98°]", "Ru": "6 O (4 at 1.94 and 2 at 1.97 Å) [RuO₆ octahedron, angles 82 to 98°]", "O1": "4 Y (2 at 2.17 and 2 at 2.20 Å)", "O2": "2 Ru at 1.97 Å (131° apart) and 2 Y at 2.46 Å", "O3": "2 Cr at 1.98 Å (128° apart) and 2 Y at 2.44 Å", "O4": "1 Ru at 1.94 Å, 1 Cr at 1.98 Å (Ru–O–Cr 131°) and 2 Y at 2.46 and 2.48 Å"}, "shortest_distances_of_other_pairs_Å": {"Y–Y": 3.56, "Y–Ru": 3.56, "Cr–Cr": 3.56, "Y–Cr": 3.57, "Cr–Ru": 3.57, "Ru–Ru": 3.58}, "lowest_mixture_of_other_formulas": [{"formula": "YRuO4", "space_group": "P2_1/c", "share_of_atoms": 0.545, "formation_energy_eV_per_atom": -2.4, "structure_is_from": "Alexandria"}, {"formula": "YCrO3", "space_group": "Pnma", "share_of_atoms": 0.455, "formation_energy_eV_per_atom": -3.226, "structure_is_from": "the Materials Project"}], "energy_above_that_mixture_meV_per_atom": -6}, "structure": {"cell": {"a": 7.116, "b": 7.151, "c": 10.088}, "sites": [["Y", "4a", 0, 0, 0], ["Y", "4c", 0.25, 0.25, 0.25], ["Cr", "4d", 0.25, 0.25, 0.75], ["Ru", "4b", 0, 0, 0.5], ["O", "4e", 0, 0.25, 0.1268], ["O", "4e", 0, 0.25, 0.4184], ["O", "4e", 0, 0.25, 0.836], ["O", "16j", 0.2033, 0.0417, 0.6252]], "relaxed_in": "r²SCAN+U (U = 1 eV on Cr)", "before_relaxation": {"source": "a guess, made by putting other elements into another crystal's structure, and relaxing or resizing it with learned potentials", "space_group": "Imma", "cell": {"a": 7.085, "b": 7.165, "c": 10.071}, "sites": [["Y", "4a", 0, 0, 0], ["Y", "4c", 0.25, 0.25, 0.25], ["Cr", "4d", 0.25, 0.25, 0.75], ["Ru", "4b", 0, 0, 0.5], ["O", "4e", 0, 0.25, 0.1243], ["O", "4e", 0, 0.25, 0.4157], ["O", "4e", 0, 0.25, 0.8281], ["O", "16j", 0.2065, 0.0427, 0.626]]}}, "notes_on_the_results": {"notes": ["Through its 8 O, Y1 shares edges with 6 Y, 4 Cr and 2 Ru. Through its 8 O, Y2 shares edges with 6 Y, 2 Cr and 4 Ru. Through its 6 O, Cr shares edges with 6 Y, and corners with 2 Cr (Cr–O–Cr 128°) and 4 Ru. Through its 6 O, Ru shares edges with 6 Y, and corners with 4 Cr and 2 Ru (Ru–O–Ru 131°).", "The formation energy is relative to hcp Y (ferromagnetic in r²SCAN, unlike the real metal; the moments lower that metal by about 40 meV per Y atom), Cr's fitted energy, hcp Ru and O₂'s fitted energy.", "The relaxed crystal is itself among the listed phases, one built by analogy with a form of Y₂CrSbO₇.", "Occupations of the d shells' natural orbitals, out of 1 for each spin, with U = 1 eV on Cr: Cr, majority 0.97, 0.94, 0.91, 0.35, 0.31 and minority 0.26, 0.24, 0.10 × 2, 0.07.", "The electrons with a U may settle in several states, and this is the lowest that a search found in this cell.", "The crystal comes out as a metal with its U, which suits insulators: a U favours moments, and an order of charges or orbitals that would open a gap can be missed."]}, "run_times": {"relaxation_and_ground_state": ["The learned potential PET-OMat, first guess at the structure, which DFT may not use (22 atoms): 11 s on 4 vCPUs (Intel Xeon).", "r²SCAN+U single point, 5 runs (22 atoms): from 17 s to 26 s (both of those: 3×3×3 k-mesh, spin-polarised, light settings) on 4 vCPUs (AMD EPYC), summing to 1.9 min.", "r²SCAN+U single point, 15 runs (spin-polarised): from 11 s (22 atoms, 128 k-points, light settings) to 1.9 min (44 atoms, 192 k-points) on 16 vCPUs (AMD EPYC), summing to 10 min.", "r²SCAN+U search for the lowest filling of the orbitals, 2 runs (22 atoms, 2×2×2 k-mesh, spin-polarised, light settings): 14 to 28 s each on 4 vCPUs (AMD EPYC).", "r²SCAN+U relaxation, 3 runs (spin-polarised): from 27 s (22 atoms, 144 k-points, 5 steps) to 62 s (44 atoms, 36 k-points, 8 steps) on 16 vCPUs (AMD EPYC), summing to 1.9 min.", "r²SCAN+U single point with band energies, 3 runs (22 atoms, 384 k-points, spin-polarised): from 21 s (bands at 11 k-points) to 41 s (bands at 153 k-points) on 16 vCPUs (AMD EPYC), summing to 85 s.", "Together these used 3.8 vCPU-hours."]}}